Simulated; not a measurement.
{"material": "amorphous Si₉₁Ti₉ oxynitride with 18% N", "family": "silicate, aluminate and oxynitride glasses", "design": {"Al": 0, "Mg": 0, "Sr": 0, "La": 0, "Y": 0, "Sc": 0, "Ta": 0, "Ti": 9, "nitrogen": 18}, "nominal_atomic_percent": {"Si": 32.1, "Ti": 3.17, "O": 53.07, "N": 11.65}, "method": "A learned potential (a NEP fitted to r²SCAN) cooled 16 melts of about 398 atoms from 4128 K at 7 K/ps in LAMMPS. Anions were kept from pairing in the melts, and any percentage of N in the name is of the anions. The densities and neighbours are the potential's, at 300 K, over the 16 that stayed amorphous. The mean coordination counts the anions around a cation, which lie within 2.1 Å of Si and 2.55 Å of Ti, or 0.1 Å more for nitrogen. The neighbours are counted in the same way. The rest are means over small cells, which the potential quenched faster. r²SCAN in the DFT code relaxed the atoms without spin, in a cell whose volume the potential had set, and HSE06 was run on the result. A gap lies between a cell's highest filled and lowest empty levels at Γ, so tail and defect states count. The formation energy is from the elements' crystals and O₂ and N₂ molecules, with no correction. The quench is many orders of magnitude faster than any real melt's, and the glass has no hydrogen or pores, so a deposited film may be denser or lighter. This composition may crystallise, unmix or lose nitrogen when it is really melted.", "check_against_measurements": {"summary": "This method's density was compared with 56 measurements on bulk silicate, aluminate and oxynitride glasses, of which 23 were new after the potential's last refit. It was 4% low on average and 11% low at worst, in the only glass with Ta, and a change between two glasses was off by 3.7% (root mean square). Only one glass had Ti, and every one with nitrogen also had Mg, Sr, Sc, Y or La. The number density is the same quantity over the known mean mass, so it has the same errors. No deposited film was compared, and nor was any gap, formation energy or coordination number.", "properties": {"density": {"bar": "met", "least_change_taken_as_resolved": "8%"}, "number density": {"bar": "met", "least_change_taken_as_resolved": "8%"}}}, "density_g_per_cm3": {"mean": 2.44, "standard_error": 0.011}, "atoms_per_nm3": {"mean": 71.122, "standard_error": 0.314}, "mean_coordination": {"mean": 4.036, "standard_error": 0.004}, "formation_energy_ev_per_atom": {"mean": -2.52, "standard_error": 0.015}, "r2scan_gap_ev": {"mean": 2.369, "standard_error": 0.347}, "hse06_gap_ev": {"mean": 3.509, "standard_error": 0.354}, "each_glass_density_g_per_cm3": [2.413, 2.427, 2.435, 2.436, 2.408, 2.504, 2.402, 2.418, 2.437, 2.356, 2.465, 2.54, 2.481, 2.415, 2.442, 2.454], "neighbours": {"Si": {"O": {"number": 3.043, "distance_angstrom": 1.631}, "N": {"number": 0.955, "distance_angstrom": 1.734}}, "Ti": {"O": {"number": 3.218, "distance_angstrom": 1.898}, "N": {"number": 1.203, "distance_angstrom": 1.988}}}, "small_cells": {"asked": 6, "relaxed": 6, "with_hse06": 6, "whose_relaxation_ended_early": 0, "with_crystalline_order": 0}, "run_times": ["a learned potential's quench at 7 K/ps in LAMMPS, 4 melts to a run, 4 runs (397 to 405 atoms): 3,487 to 3,908 s each on 4 vCPUs (AMD EPYC).", "a learned potential's quench of 6 small cells in LAMMPS (82 atoms): 182 s on 4 vCPUs (Intel Xeon).", "r²SCAN relaxation, 6 runs (77 to 82 atoms): 18 to 75 s each on 16 vCPUs (AMD EPYC, Intel Xeon).", "r²SCAN single point, 6 runs (77 to 82 atoms): 5 to 18 s each on 16 vCPUs (AMD EPYC, Intel Xeon).", "HSE06 single point, 6 runs (77 to 82 atoms): 13 to 32 s each on 16 vCPUs (AMD EPYC, Intel Xeon)."]}